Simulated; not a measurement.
{"formula": "Al2SiS", "space_group": "I-42d", "property": "spin–orbit splittings at the band edges", "method": {"name": "r²SCAN with spin–orbit coupling", "program": "dft", "known_error": "In our tests on 11 semiconductors with no atom heavier than tellurium, r²SCAN's split-off energies were typically 5% under the measured ones (in Carrier and Wei, arXiv:cond-mat/0403409), while its gaps are usually too narrow, and its spin splittings have had only one test against measurement (Sakano et al., arXiv:1205.3005)."}, "notes": ["The bands, and so the gap, were made self-consistent with spin–orbit coupling, with no atom moved.", "Coordinates of k are in the reciprocal axes of the conventional cell.", "The remaining notes are on the crystal's structure and ground state.", "The gap in r²SCAN is typically 20 to 30% too narrow, by our tests."], "values": {"r²SCAN_gap_without_the_coupling_eV": 1.42, "r²SCAN_gap_with_the_coupling_eV": 1.42, "valence_top_at": "near k = (0.35, 0.35, 0)", "conduction_bottom_at": "near k = (0, 0, 0.92)", "valence_spin_splitting_meV": 3, "conduction_spin_splitting_meV": 0}, "structure": {"cell": {"a": 5.545, "c": 11.265}, "sites": [["Al", "8d", 0.2469, 0.25, 0.125], ["Si", "4a", 0, 0, 0], ["S", "4b", 0, 0, 0.5]], "relaxed_in": "r²SCAN", "starting_structure": "a calculated one from the Alexandria database"}, "ground_state": {"method": "r²SCAN", "program": "dft", "energy_above_hull_meV_per_atom": 77, "magnetic_order": "none"}, "notes_on_the_results": {"notes": ["Without the coupling, neither edge is a threefold level that lies clear of the other bands, so no split-off energy is given.", "Spins at the valence edge: the band's two branches lie 2.6 meV apart. The edge is a valley away from the k-points at which time reversal makes them meet, so it has no linear coefficient.", "Spins at the conduction edge: the band's two branches lie within 1 meV of each other. The edge lies 0.047 Å⁻¹ from the zone-boundary point k = (0, 0, 1), where time reversal makes them meet, and 37 meV lower than the band there. That is more than the splitting, so the edge has been moved by something else, and no linear coefficient describes it."]}, "run_times": {"this_property": ["r²SCAN+SOC single point with band energies (8 atoms, 75 k-points, with a search for the band edges over many further k-points): 12 s on 16 vCPUs (AMD EPYC)."]}}